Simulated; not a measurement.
{"formula": "ScAl3", "space_group": "Pm-3m", "property": "surface energy and work function", "of": {"face": "(1 1 1)", "termination": "ScAl3, with ScAl3 at 2.36 Å beneath it as cut"}, "method": {"name": "r²SCAN on a slab", "program": "dft", "known_error": "In our r²SCAN tests, work functions were 0.2 eV too low on average and up to 0.7 (37 faces of 16 crystals), and five elements' mean surface energies within 21% of measurement; compounds' are untested."}, "notes": ["The surface stress is rough: in our test on one face of a metal, it went from 0.8 to 1.9 N/m with the mesh and the thickness.", "The cut breaks 20.7 Al–Al (2.89 Å) and 20.7 Sc–Al (2.89 Å) bonds per nm², for the two new faces together.", "The slab is bare and stoichiometric. A learned potential (PET-OMat) chose its cut and starting positions, from which r²SCAN relaxed it. A reconstruction may have been missed, and no other thickness was tried."], "caution": "The crystal's structure or ground state is in some doubt; see the notes after the results.", "values": {"surface_energy_J_per_m2": 1.35, "work_function_eV": 4.37, "tensile_surface_stress_averaged_over_directions_N_per_m": 1.4, "outer_atoms_move_out_from_slab_middle_A": {"Sc": -0.04, "Al": 0.14}}, "structure": {"cell": {"a": 4.086}, "sites": [["Sc", "1a", 0, 0, 0], ["Al", "3c", 0, 0.5, 0.5]], "relaxed_in": "r²SCAN", "starting_structure": "a calculated one from the Materials Project", "slab": {"atoms": 28, "thickness_A": 16.5, "surface_cell": {"a": 5.78, "b": 5.78, "gamma": 60.0}}}, "ground_state": {"method": "r²SCAN", "program": "dft", "energy_above_hull_meV_per_atom": 0, "magnetic_order": "none"}, "notes_on_the_results": {"notes": ["The remaining notes are on the crystal's structure and ground state.", "Learned potentials relaxed some other structures of this formula and put them higher, and DFT didn't calculate them, so one may still be lower."]}, "run_times": {"this_property": ["The learned potential PET-OMat, first guess at the structure, which DFT may not use (4 atoms): 15 s on 4 vCPUs (AMD EPYC).", "The learned potential PET-OMat, screening and relaxations of candidate slabs, 3 runs (at most 112 atoms): from 21 s (1 face) to 61 s (8 faces) on 16 vCPUs, summing to 1.7 min.", "r²SCAN relaxation in a fixed cell, 4 runs (cell with vacuum): from 8 s (28 atoms, 49 k-points, 4 steps) to 25 s (40 atoms, 35 k-points, 6 steps) on 16 vCPUs (AMD EPYC), summing to 54 s.", "r²SCAN single point, 3 runs (cell with vacuum): from 10 s (28 atoms, 100 k-points) to 27 s (40 atoms, 70 k-points) on 16 vCPUs (AMD EPYC), summing to 51 s.", "r²SCAN single point, 5 runs: from 11 s (4 atoms, 3,136 k-points) to 34 s (8 atoms, 1,610 k-points) on 4 vCPUs, summing to 1.9 min.", "Together these used 64 vCPU-minutes.", "These runs were for 4 cuts of its faces together."]}}